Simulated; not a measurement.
{"formula": "LuTaO4", "space_group": "C2/c", "property": "lattice thermal conductivity", "of": {"temperature_K": 600}, "method": {"name": "the phonons' Boltzmann equation with three-phonon, four-phonon and isotope scattering, and wave-like tunnelling between branches, on forces from r²SCAN", "program": "The DFT code, phono3py 4.13 and FourPhonon 1.3, with our own scripts for the force constants", "known_error": "In our test of r²SCAN near 300 K on 7 crystals with such strongly damped phonons, it was typically a factor of 1.4 from the measured value, and mostly too low."}, "notes": ["The crystal is taken as perfectly ordered, and any mixing of its elements on one kind of site, as in a solid solution, would usually lower the conductivity, and greatly if their masses differ widely.", "The conductivity is a mean over directions, for the perfect lattice as it is at 0 K, whether or not that survives to this temperature.", "The force constants were fitted to the forces in 118 randomly displaced supercells, with Born charges found by perturbation theory with r²SCAN.", "The strongest bonds set the cubic forces' share, which says little of a loosely held atom.", "The carriers' medians are weighted by the heat that each mode carries, and that of the free path needn't be the product of the other two. These medians follow whichever modes still carry the heat, so more scattering can raise them.", "Branches are counted from the lowest at each wavevector.", "The phonons' mesh has 770 wavevectors, and a listed mode's share of the heat is that of all its equivalent wavevectors together. The modes nearest Γ also stand for the longer waves that the mesh misses, so their shares, and those of the lowest frequencies, depend on the mesh.", "Tunnelling between branches is in the conductivity, and is left out of the shares of the heat and of the medians. Tunnelling isn't calculated again for any figure in grains, with one isotope or without four-phonon scattering.", "The grains' walls are taken to scatter every phonon.", "Wavevectors q are in the reciprocal axes of the conventional cell.", "The values leave out spin–orbit coupling.", "The remaining notes are on the crystal's structure and ground state.", "In a wide-gap oxide of Ti, V, Nb, Ta, Mo or W, the gap in r²SCAN is typically 0 to 15% below the measured edge of absorption, by our tests."], "caution": "Some of these results are doubtful; see the notes after them.", "structure": {"cell": {"a": 6.918, "b": 10.831, "c": 5.025, "beta": 131.04}, "sites": [["Lu", "4e", 0, 0.1314, 0.25], ["Ta", "4e", 0, 0.6033, 0.25], ["O", "8f", 0.1612, 0.2887, 0.6608], ["O", "8f", 0.246, 0.4684, 0.2173]], "relaxed_in": "r²SCAN", "starting_structure": "a calculated one from the Materials Project"}, "values": {"conductivity_W_per_m_K": 3.1, "conductivity_by_axis_W_per_m_K": {"a": 3.6, "b": 2.4, "c": 3.5}, "principal_conductivities_W_per_m_K": [2.4, 3.3, 3.6], "isotopically_pure_conductivity_W_per_m_K": 3.1, "conductivity_in_100_nm_grains_W_per_m_K": 2.7, "lattice_thermal_diffusivity_mm2_per_s": 0.97, "isochoric_heat_capacity_MJ_per_m3_K": 3.23, "heat_carriers": {"median_free_path_nm": 8.3, "median_speed_km_per_s": 2.6, "median_lifetime_ps": 3.0, "percent_of_heat_capacity_that_carries_half_the_heat": 1.3}, "frequency_below_which_heat_is_carried_cm-1": {"50%": 69, "90%": 389}, "percent_of_heat_by_frequency_cm-1": {"0 to 100": 65, "100 to 200": 16, "200 to 300": 5, "300 to 400": 5, "400 to 500": 3, "500 to 600": 2, "over 600": 5}, "percent_of_heat_by_branch": {"1": 16, "2": 26, "3": 22, "4": 1, "5": 3, "6": 4, "7 to 36": 28}, "modes_that_carry_the_most_heat": [{"branch": 3, "at": "q = (0, 0, 1/11)", "equivalent_wavevectors": 2, "frequency_cm-1": 44, "speed_km_per_s": 5.3, "lifetime_ps": 16, "percent_of_heat": 2.8}, {"branch": 3, "at": "q = (1/7, 0, 0)", "equivalent_wavevectors": 2, "frequency_cm-1": 52, "speed_km_per_s": 5.5, "lifetime_ps": 16, "percent_of_heat": 2.8}, {"branch": 3, "at": "q = (0, 1/5, 0)", "equivalent_wavevectors": 2, "frequency_cm-1": 31, "speed_km_per_s": 5.0, "lifetime_ps": 22, "percent_of_heat": 2.4}, {"branch": 2, "at": "q = (1/7, 0, −1/11)", "equivalent_wavevectors": 2, "frequency_cm-1": 24, "speed_km_per_s": 3.4, "lifetime_ps": 37, "percent_of_heat": 2.3}, {"branch": 2, "at": "q = (0, 0, 1/11)", "equivalent_wavevectors": 2, "frequency_cm-1": 25, "speed_km_per_s": 3.0, "lifetime_ps": 34, "percent_of_heat": 1.9}, {"branch": 2, "at": "q = (1/7, 1/5, −1/11)", "equivalent_wavevectors": 4, "frequency_cm-1": 29, "speed_km_per_s": 2.9, "lifetime_ps": 24, "percent_of_heat": 1.9}, {"branch": 3, "at": "q = (1/7, 1/5, 0)", "equivalent_wavevectors": 4, "frequency_cm-1": 57, "speed_km_per_s": 5.0, "lifetime_ps": 7.1, "percent_of_heat": 1.7}, {"branch": 3, "at": "q = (0, 1/5, 1/11)", "equivalent_wavevectors": 4, "frequency_cm-1": 51, "speed_km_per_s": 4.8, "lifetime_ps": 7.3, "percent_of_heat": 1.6}], "heat_capacity_weighted_anharmonic_linewidth_percent_of_frequency": 4.9, "cubic_forces_at_classical_thermal_displacements_percent_of_harmonic": 20, "four_phonon_percent_of_heat_carrying_phonons_scattering": 10, "tunnelling_percent_of_conductivity": 19}, "ground_state": {"method": "r²SCAN", "program": "dft", "energy_above_hull_meV_per_atom": 0, "magnetic_order": "none"}, "notes_on_the_results": {"notes": ["The direction of the lowest principal value lies along b.", "The conductivity would be 9% higher without four-phonon scattering, and unchanged in the relaxation-time approximation.", "Our own correction for the longest sound waves, which phono3py's mesh samples poorly, gives 10% of the conductivity.", "At 600 K its phonons are strongly damped. Heat then also shifts their frequencies, which is left out, and can change the value by a third or more.", "A separate calculation of its harmonic spectrum, by frozen waves, found no imaginary mode at its own wavevectors."]}, "run_times": {"this_property": ["Drawing of randomly displaced supercells: 2 s on 4 vCPUs (AMD EPYC).", "r²SCAN single point, 108 runs: from 10 s (36 atoms, 4 k-points) to 41 s (60 atoms, 6 k-points) on 4 vCPUs (AMD EPYC), summing to 40 min.", "r²SCAN single point, 14 runs (60 atoms): from 10 s (2×2×2 k-mesh) to 22 s (12 k-points) on 16 vCPUs (AMD EPYC), summing to 3.0 min.", "r²SCAN DFPT permittivity and Born charges with their ground state (12 atoms, 75 k-points, 75-point k-mesh for the density and further k-points of its own for the field's response): 12 s on 16 vCPUs (AMD EPYC).", "phono3py and FourPhonon, phonon Boltzmann transport with three-phonon scattering and randomly sampled four-phonon processes, after a fit of force constants to given forces (12 atoms, 770 three-phonon q-points): 6.2 min on 16 vCPUs (Intel Xeon).", "Together these used 5.2 vCPU-hours."]}}